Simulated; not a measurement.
{"formula": "La2PdGa2", "space_group": "C2/m", "property": "plasma frequency and Fermi velocity", "method": {"name": "r²SCAN", "program": "The DFT code and BoltzTraP2 26.3.1", "known_error": "In our tests on 28 metals, its plasma frequencies missed the measured ones by 13% in the median and were mostly too high, most of all in the magnets Fe and FeSn, at 1.7 and 2.6 times the measured."}, "notes": ["BoltzTraP2 interpolated the bands from 746 irreducible k-points. The sums over the Fermi surface are at 300 K, without spin–orbit coupling. The plasma frequency is Drude's, unscreened. All electrons are taken to have one mean free path λ, which isn't calculated. Correlations that make electrons heavier are left out."], "structure": {"cell": {"a": 11.967, "b": 4.665, "c": 9.05, "beta": 111.31}, "sites": [["La", "4i", 0.1155, 0, 0.3991], ["La", "4i", 0.1452, 0, -0.002], ["Pd", "4i", 0.2199, 0, 0.7255], ["Ga", "4i", 0.4002, 0, 0.3288], ["Ga", "4i", 0.4545, 0, 0.8461]], "relaxed_in": "r²SCAN", "starting_structure": "a calculated one from the Alexandria database"}, "values": {"plasma_frequency_eV": 2.17, "rms_fermi_velocity_1e5_m_per_s": 3.53, "resistivity_times_mean_free_path_1e-16_ohm_m2": 39.4, "lowest_plasma_frequency_eV": 1.89, "highest_plasma_frequency_eV": 2.57, "resistivity_times_mean_free_path_along_best_axis_1e-16_ohm_m2": 29.4, "resistivity_times_mean_free_path_along_worst_axis_1e-16_ohm_m2": 48.9}, "ground_state": {"method": "r²SCAN", "program": "dft", "energy_above_hull_meV_per_atom": 19, "magnetic_order": "none"}, "notes_on_the_results": {"notes": ["The plasma frequency is 2.57 eV along b, 1.98 at 6° from the normal to the bc plane and 1.89 at 6° from c, with a root mean square of 2.17. On their own k-mesh, these sums have 0.34 states per eV and atom at the Fermi level.", "The resistivity times λ is 29.4 × 10⁻¹⁶ Ω m² along b, 46.0 at 8° from the normal to the bc plane and 48.9 at 8° from c, with a harmonic mean of 39.4."]}, "run_times": {"this_property": ["r²SCAN single point with band energies, 5 runs (10 atoms, 240 k-points): from 11 s (bands at 104 k-points) to 36 s (bands at 746 k-points) on 16 vCPUs (AMD EPYC), summing to 2.1 min.", "BoltzTraP2, band interpolation and Boltzmann transport, 3 runs (10 atoms, 6 bands): from 4 s (262 irreducible k-points) to 5 s (746 irreducible k-points) on 4 vCPUs (Intel Xeon), summing to 14 s.", "Together these used 35 vCPU-minutes."]}}